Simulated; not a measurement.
{"formula": "MgHf3N", "space_group": "Cmcm", "property": "orbital make-up of the electronic states", "method": {"name": "r²SCAN, with Löwdin's projections of the states", "program": "our DFT code", "known_error": "In our tests on 61 crystals, our DFT code and VASP agreed within 0.05 eV on a centre and 1 point on a share nine times in ten, but another choice of orbitals often changes a share by 10 to 60% of itself, and typically moves a centre by 0.1 eV, or by 0.3 for an early metal's d and 0.7 for a metal's p."}, "notes": ["Our DFT code projects the states on free atoms' orbitals, made orthogonal by Löwdin's method, and our own script averages over energy, so counts and shares are approximate.", "A shell's centre is the mean energy of the middle 80% of its filled states, over all its element's atoms, and its marks are the means around their 10% and 90% points. Its count includes its share of the bonds, so a formally empty shell has one too.", "What a shell has below the lowest energy that is counted, as in the 2s bands of N, O and F, is left out, so its count can be short.", "Energies are from the Fermi level, and states are counted down to −12 eV. A shell may have gaps between its marks, so its centre is a mean and needn't be a level. Weight in a distant band can pull a mark far out, and the centre too.", "Densities of states are of both spins, and are converged to about 5%, except beside narrow peaks and in dips. Those at the Fermi level are averaged over about 0.1 eV, so beside a steep edge they take in its tail.", "The rest of the states lies in shells that aren't named, such as most elements' outer s, or in no orbital, as between the atoms. Most metals' empty p shells aren't projected on, so their neighbours' counts and shares take in part of that weight.", "These states are calculated without spin–orbit coupling, which would split Hf 5d."], "structure": {"cell": {"a": 3.264, "b": 11.845, "c": 9.186}, "sites": [["Mg", "4c", 0, 0.254, 0.25], ["Hf", "4c", 0, 0.974, 0.25], ["Hf", "8f", 0, 0.377, 0.5296], ["N", "4a", 0, 0, 0]], "relaxed_in": "r²SCAN", "starting_structure": "a calculated one from the Alexandria database"}, "values": {"filled_shells": {"Hf 5d": {"electrons_per_atom": 3.0, "centre_eV": -1.92, "lower_mark_eV": -5.6, "upper_mark_eV": -0.4}, "N 2p": {"electrons_per_atom": 4.1, "centre_eV": -5.4, "lower_mark_eV": -6.5, "upper_mark_eV": -3.4}}, "states_at_the_fermi_level_per_eV_per_atom": 0.52, "mean_states_per_eV_per_atom_in_ranges_from_the_fermi_level": {"−1.5 to 0 eV": 0.75, "−0.3 to 0 eV": 0.55, "0 to 0.3 eV": 0.54, "0 to 1.5 eV": 0.49}, "shares_at_the_fermi_level_percent": {"Hf 5d": 85, "N 2p": 2, "the rest": 13}, "states_at_the_fermi_level_per_eV_per_atom_of_its_element": {"Hf 5d": 0.73, "N 2p": 0.064}}, "ground_state": {"method": "r²SCAN", "program": "our DFT code", "energy_above_hull_meV_per_atom": 99, "magnetic_order": "none"}, "notes_on_the_results": {"notes": ["Within 1.5 eV of the Fermi level the density of states, per eV and atom and averaged over about 0.1 eV, is highest (1.17) at −1.05 eV. It stays above half of that from −1.88 to −0.83 eV, which reaches beyond those 1.5 eV. Within 1.5 eV of the Fermi level it is lowest (0.30) at +0.90 eV."]}, "run_times": {"this_property": ["Our DFT code, r²SCAN single point with density of states (10 atoms, 484 k-points, 3,087-point k-mesh for the density of states): 49 s on 16 vCPUs (AMD EPYC)."]}}